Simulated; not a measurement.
{"formula": "Rb3Tl3MnCl8", "space_group": "R-3m", "property": "relaxed structure and formation energy", "method": {"name": "r²SCAN+U+rVV10 (U = 1.7 eV on Mn)", "program": "our DFT code", "known_error": "On oxides and halides with a U in our tests, it missed measured formation enthalpies by 0.03 eV per atom and volumes by 2% on average. Its competing phases and elements may have used any of our builds. Put on one zero, their energies agreed within 0.13 meV per atom in nine of ten, but about one magnetic run in fifty ended in another state."}, "notes": ["A learned potential took the relaxation's first steps, and DFT finished it. No distortion of lower symmetry was looked for, except any that an order of spins or orbitals brings, so the crystal may be unstable against one.", "The values with spin–orbit coupling rest on a further run, with no atom moved and the spins started along c. All the others leave it out. In our tests on six compounds, our DFT code and VASP differed by 0.01 eV per atom on average in the coupling's effect on the formation energy.", "The hull is built from a list of measured and predicted phases of these elements, in the same method. Most of those were relaxed by a learned potential and then loosely by DFT, which in a few left the potential's cell as it was.", "The energies of the metals with a U, and of O₂, F₂ and Cl₂, each have a shift that is fitted to measured formation enthalpies.", "A label such as Cl1 counts that element's sites, in the structure's order.", "The formation energy is relative to bcc Rb, hcp Tl, Mn's fitted energy and Cl₂'s fitted energy.", "Our list of phases has no other structure of this formula, so none was compared.", "In our tests on five chlorides and bromides, the gap in r²SCAN with a U was up to 1.5 eV too narrow.", "With spin–orbit coupling a gap in r²SCAN+U+rVV10 is usually too narrow, so it needn't be nearer the real one than the gap without.", "r²SCAN+U+rVV10 can choose the wrong magnetic order, or give one to a crystal that really has none."], "caution": "Some of these results are doubtful; see the notes after them.", "structure": {"cell": {"a": 9.05, "c": 21.693}, "sites": [["Rb", "9d", 0.5, 0, 0.5], ["Tl", "9e", 0.5, 0, 0], ["Mn", "3b", 0, 0, 0.5], ["Cl", "6c", 0, 0, 0.2513], ["Cl", "18h", 0.1346, 0.8654, 0.5689]], "relaxed_in": "r²SCAN+U+rVV10 (U = 1.7 eV on Mn)", "before_relaxation": {"source": "a calculated one from the Alexandria database", "space_group": "R-3m", "cell": {"a": 9.222, "c": 22.129}, "sites": [["Rb", "9d", 0.5, 0, 0.5], ["Tl", "9e", 0.5, 0, 0], ["Mn", "3b", 0, 0, 0.5], ["Cl", "6c", 0, 0, 0.2512], ["Cl", "18h", 0.1326, 0.8674, 0.5681]]}}, "values": {"formation_energy_eV_per_atom": -1.652, "energy_above_hull_meV_per_atom": 54, "band_gap_eV": 4.09, "gap_is_direct": false, "least_direct_gap_eV": 4.12, "density_g_per_cm3": 3.91, "volume_Å3_per_atom": 34.19, "magnetic_order": "ferromagnetic", "kind_of_order_is_decided_in_this_method": false, "net_moment_μB_per_formula_unit": 5.0, "formation_energy_with_spin_orbit_eV_per_atom": -1.616, "band_gap_with_spin_orbit_eV": 3.83, "dimensions_of_bonding": 3, "is_polar": false, "nearest_neighbours_Å": {"Mn–Cl": 2.59, "Tl–Cl": 3.16, "Rb–Cl": 3.19}, "neighbours": {"Rb": "6 Cl (2 at 3.19 and 4 at 3.26 Å) [RbCl₆ octahedron, angles 68 to 112°]", "Tl": "6 Cl (2 at 3.16 and 4 at 3.20 Å) [TlCl₆ octahedron, angles 70 to 110°]", "Mn": "6 Cl at 2.59 Å [MnCl₆ octahedron]", "Cl1": "3 Tl at 3.16 Å and 3 Rb at 3.19 Å", "Cl2": "1 Mn at 2.59 Å, 2 Tl at 3.20 Å and 2 Rb at 3.26 Å"}, "lowest_mixture_of_other_formulas": [{"formula": "Rb2MnCl4", "space_group": "I4/mmm", "share_of_atoms": 0.467, "formation_energy_eV_per_atom": -2.027, "structure_is_from": "the Materials Project"}, {"formula": "TlCl", "space_group": "Pm-3m", "share_of_atoms": 0.4, "formation_energy_eV_per_atom": -1.158, "structure_is_from": "the Materials Project"}, {"formula": "RbCl", "space_group": "Pm-3m", "share_of_atoms": 0.133, "formation_energy_eV_per_atom": -2.226, "structure_is_from": "the Materials Project"}], "energy_above_that_mixture_meV_per_atom": 54}, "notes_on_the_results": {"notes": ["Another state ties with parallel spins, which are shown by convention.", "Through its 6 Cl, Tl shares edges with 4 Tl and 2 Mn. Through its 6 Cl, Mn shares edges with 6 Tl. That count leaves out Rb.", "The RbCl in the mixture lies 5 meV per atom below its usual form, which is in space group Fm-3m (COD 9009736).", "The magnetic order is undecided, since the lowest states are too close to rank with confidence. The spins lie 8.9 Å or more apart and hardly couple, so they would be paramagnetic at all but the lowest temperatures.", "The gap depends on the order: in r²SCAN+U+rVV10 and on the same k-points, another state, with opposed spins and no net moment, has a gap that is 0.05 eV wider.", "Occupations of the d shells' natural orbitals, out of 1 for each spin, with U = 1.7 eV on Mn: Mn, majority 1.00 × 3, 0.99 × 2 and minority 0.09 × 2, 0.02 × 3.", "The band gap is indirect, from Γ to the zone-boundary point k = (0.5, 0, 0.5). Both edges of the gap belong to the majority spin. The least direct gap within one spin lies at the zone-boundary point k = (0.5, 0, 0.5). Here k is in the reciprocal axes of the conventional cell."]}, "run_times": {"relaxation_and_ground_state": ["The learned potential PET-OMat, first guess at the structure, which DFT may not use (15 atoms): 8 s on 4 vCPUs (AMD EPYC).", "Our DFT code, r²SCAN+U+rVV10 single point, 3 runs (15 atoms, spin-polarised): from 11 s (16 k-points, light settings) to 27 s (3×3×3 k-mesh) on 4 vCPUs (Intel Xeon), summing to 53 s.", "Our DFT code, r²SCAN+U+rVV10 single point, 3 runs (30 atoms, spin-polarised, light settings): from 13 s to 17 s (both of those: 16 k-points) on 16 vCPUs (Intel Xeon), summing to 43 s.", "Our DFT code, r²SCAN+U+rVV10 relaxation, 4 runs (spin-polarised): from 7 s (15 atoms, 98 k-points, 2 steps) to 22 s (30 atoms, 49 k-points, 2 steps) on 16 vCPUs, summing to 47 s.", "Our DFT code, r²SCAN+U+rVV10 single point with band energies, 3 runs (15 atoms, spin-polarised): from 9 s (16 k-points, bands at 12 k-points) to 19 s (98 k-points, bands at 35 k-points) on 16 vCPUs, summing to 38 s.", "Our DFT code, r²SCAN+U+rVV10+SOC single point with band energies, 2 runs (15 atoms, 16 k-points): 10 s (bands at 12 k-points) and 19 s (with a search for the band edges over many further k-points) on 16 vCPUs.", "Together these used 46 vCPU-minutes."]}}